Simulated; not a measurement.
{"formula": "YSc4Rh2", "space_group": "P2_1/m", "property": "plasma frequency and Fermi velocity", "method": {"name": "r²SCAN", "program": "The DFT code and BoltzTraP2 26.3.1", "known_error": "In our tests on 28 metals, its plasma frequencies missed the measured ones by 13% in the median and were mostly too high, most of all in the magnets Fe and FeSn, at 1.7 and 2.6 times the measured."}, "notes": ["BoltzTraP2 interpolated the bands from 3893 irreducible k-points. The sums over the Fermi surface are at 300 K, without spin–orbit coupling. The plasma frequency is Drude's, unscreened. All electrons are taken to have one mean free path λ, which isn't calculated. Correlations that make electrons heavier are left out.", "These are the figures of the magnetic order that is given, and can change much with that order."], "caution": "The crystal's structure or ground state is in some doubt; see the notes after the results.", "structure": {"cell": {"a": 7.289, "b": 5.949, "c": 7.685, "beta": 112.94}, "sites": [["Y", "2e", 0.0123, 0.25, 0.1595], ["Sc", "2e", 0.3882, 0.25, 0.0145], ["Sc", "2e", 0.661, 0.25, 0.7398], ["Sc", "4f", 0.242, 0.4997, 0.5868], ["Rh", "2e", 0.0136, 0.25, 0.7278], ["Rh", "2e", 0.4222, 0.25, 0.372]], "relaxed_in": "r²SCAN", "starting_structure": "a calculated one from the Alexandria database"}, "values": {"plasma_frequency_eV": 2.04, "rms_fermi_velocity_1e5_m_per_s": 1.93, "resistivity_times_mean_free_path_1e-16_ohm_m2": 25.0, "lowest_plasma_frequency_eV": 1.86, "highest_plasma_frequency_eV": 2.26, "resistivity_times_mean_free_path_along_best_axis_1e-16_ohm_m2": 21.1, "resistivity_times_mean_free_path_along_worst_axis_1e-16_ohm_m2": 29.2, "spin_polarisation_of_current_percent": 5}, "ground_state": {"method": "r²SCAN", "program": "dft", "energy_above_hull_meV_per_atom": 90, "magnetic_order": "ferromagnetic", "kind_of_order_is_decided_in_this_method": false}, "notes_on_the_results": {"notes": ["The plasma frequency is 2.26 eV along b, 1.97 at 4° from the normal to the bc plane and 1.86 at 4° from c, with a root mean square of 2.04.", "The resistivity times λ is 21.1 × 10⁻¹⁶ Ω m² along b, 26.1 at 12° from [101] and 29.2 at 9° from [10−1], with a harmonic mean of 25.0.", "The mean plasma frequency is 1.47 eV for the majority spin and 1.40 eV for the minority spin, which add in squares. In these sums the two spins have 0.45 and 0.48 states per eV and atom, with root-mean-square velocities of 2.01 and 1.85 × 10⁵ m/s. With one relaxation time, the current's spin polarisation is 5%, in favour of the majority spin.", "The remaining notes are on the crystal's structure and ground state.", "The magnetic order is undecided, since the lowest states are too close to rank with confidence. DFT often gives a metal weak moments that the real one lacks, so this one's may not be real."]}, "run_times": {"this_property": ["r²SCAN single point with band energies, 18 runs (14 atoms, 294 k-points, spin-polarised): from 69 s (bands at 78 k-points) to 2.1 min (bands at 481 k-points) on 16 vCPUs, summing to 29 min.", "BoltzTraP2, band interpolation and Boltzmann transport, 4 runs (14 atoms, 21 bands): from 4 s (78 irreducible k-points) to 12 s (1,443 irreducible k-points) on 4 vCPUs (AMD EPYC), summing to 29 s.", "BoltzTraP2, band interpolation and Boltzmann transport (14 atoms, 21 bands, 3,893 irreducible k-points): 78 s on 32 vCPUs (AMD EPYC).", "Together these used 8.3 vCPU-hours."]}}